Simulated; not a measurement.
{"formula": "BaCuSi4O10", "space_group": "P4/ncc", "property": "infrared spectrum", "method": {"name": "r²SCAN, from the harmonic vibrations at Γ and the Born charges, with those charges from Berry phases, and with the electronic permittivity in HSE06", "program": "dft", "known_error": "In our tests of r²SCAN on 200 measured infrared and Raman lines of 41 crystals, half of the frequencies were within 1.6% and nine in ten within 7%, soft ones worst, but no intensity was compared with a measurement; none of those tests was on a magnet."}, "notes": ["In our tests HSE06's electronic permittivity was 5% below the measured one in MnO, and 7 to 25% below PBEsol+U's in four oxides.", "By symmetry, the optical modes are 11A1g + 12B1g + 11B2g + 25Eg, seen in Raman spectra alone; 12A2u + 24Eu, seen in infrared spectra alone; and 12A1u + 12A2g + 11B1u + 10B2u, seen in neither.", "Only a few kinds of bond are examined in naming a mode's motion, so it may also stretch others.", "The lines are at their harmonic, transverse frequencies. Stability away from Γ wasn't calculated. Intensities are areas, averaged over directions and for a mole of the formula as it's written. A relative one has the largest as 100, and is null where symmetry forbids the line. Brackets give the direction of the field that is absorbed. Only the main shares of the kinetic energy are given.", "The remaining notes are on the crystal's structure and ground state.", "r²SCAN can choose the wrong magnetic order, or give one to a crystal that really has none."], "caution": "Some of these results are doubtful; see the notes after them.", "values": {"infrared_active_lines": 36, "strongest_line_cm-1": 1000, "its_intensity_km_per_mol": 2770, "total_intensity_km_per_mol": 12141, "highest_polar_longitudinal_frequency_cm-1": 1294, "lines": [{"frequency_cm-1": 29, "symmetry": "A2u (∥ c)", "relative_intensity": 0, "raman_active": false, "kinetic_energy": "O 78%"}, {"frequency_cm-1": 31, "symmetry": "Eg", "relative_intensity": null, "raman_active": true, "kinetic_energy": "O 45%, Si 26%, Ba 19%"}, {"frequency_cm-1": 33, "symmetry": "B2g", "relative_intensity": null, "raman_active": true, "kinetic_energy": "O 99%"}, {"frequency_cm-1": 37, "symmetry": "B2u", "relative_intensity": null, "raman_active": false, "kinetic_energy": "O 100%"}, {"frequency_cm-1": 42, "symmetry": "Eu (⊥ c)", "relative_intensity": 0, "raman_active": false, "kinetic_energy": "O 48%, Ba 39%"}, {"frequency_cm-1": 52, "symmetry": "B1g", "relative_intensity": null, "raman_active": true, "kinetic_energy": "O 60%, Ba 27%"}, {"frequency_cm-1": 60, "symmetry": "B1u", "relative_intensity": null, "raman_active": false, "kinetic_energy": "O 86%"}, {"frequency_cm-1": 60, "symmetry": "Eg", "relative_intensity": null, "raman_active": true, "kinetic_energy": "Ba 45%, O 37%, Si 17%"}, {"frequency_cm-1": 64, "symmetry": "A2g", "relative_intensity": null, "raman_active": false, "kinetic_energy": "O 69%, Cu 23%"}, {"frequency_cm-1": 73, "symmetry": "Eu (⊥ c)", "relative_intensity": 0, "raman_active": false, "kinetic_energy": "O 37%, Ba 37%"}, {"frequency_cm-1": 80, "symmetry": "Eu (⊥ c)", "relative_intensity": 0, "raman_active": false, "kinetic_energy": "O 78%"}, {"frequency_cm-1": 85, "symmetry": "A1u", "relative_intensity": null, "raman_active": false, "kinetic_energy": "O 58%, Si 22%, Ba 15%"}, {"frequency_cm-1": 87, "symmetry": "Eg", "relative_intensity": null, "raman_active": true, "kinetic_energy": "O 43%, Ba 31%, Si 16%"}, {"frequency_cm-1": 92, "symmetry": "A2g", "relative_intensity": null, "raman_active": false, "kinetic_energy": "O 59%, Si 31%"}, {"frequency_cm-1": 95, "symmetry": "Eg", "relative_intensity": null, "raman_active": true, "kinetic_energy": "O 79%"}, {"frequency_cm-1": 96, "symmetry": "B2g", "relative_intensity": null, "raman_active": true, "kinetic_energy": "Ba 80%, O 17%"}, {"frequency_cm-1": 98, "symmetry": "Eg", "relative_intensity": null, "raman_active": true, "kinetic_energy": "Ba 76%"}, {"frequency_cm-1": 101, "symmetry": "Eu (⊥ c)", "relative_intensity": 4, "raman_active": false, "kinetic_energy": "Ba 59%, O 27%"}, {"frequency_cm-1": 106, "symmetry": "A1g", "relative_intensity": null, "raman_active": true, "kinetic_energy": "O 64%, Si 26%"}, {"frequency_cm-1": 117, "symmetry": "B1g", "relative_intensity": null, "raman_active": true, "kinetic_energy": "O 58%, Ba 39%"}, {"frequency_cm-1": 118, "symmetry": "B1u", "relative_intensity": null, "raman_active": false, "kinetic_energy": "O 91%"}, {"frequency_cm-1": 122, "symmetry": "B1g", "relative_intensity": null, "raman_active": true, "kinetic_energy": "O 57%, Ba 33%"}, {"frequency_cm-1": 133, "symmetry": "A1u", "relative_intensity": null, "raman_active": false, "kinetic_energy": "Ba 53%, Cu 38%"}, {"frequency_cm-1": 133, "symmetry": "Eg", "relative_intensity": null, "raman_active": true, "kinetic_energy": "O 40%, Cu 26%, Ba 17%"}, {"frequency_cm-1": 134, "symmetry": "Eu (⊥ c)", "relative_intensity": 0, "raman_active": false, "kinetic_energy": "O 38%, Ba 25%, Cu 22%"}, {"frequency_cm-1": 134, "symmetry": "A2u (∥ c)", "relative_intensity": 3, "raman_active": false, "kinetic_energy": "Ba 53%, O 35%"}, {"frequency_cm-1": 136, "symmetry": "B2u", "relative_intensity": null, "raman_active": false, "kinetic_energy": "O 90%"}, {"frequency_cm-1": 144, "symmetry": "B2g", "relative_intensity": null, "raman_active": true, "kinetic_energy": "O 75%, Ba 17%"}, {"frequency_cm-1": 149, "symmetry": "A1g", "relative_intensity": null, "raman_active": true, "kinetic_energy": "Cu 84%"}, {"frequency_cm-1": 156, "symmetry": "A1u", "relative_intensity": null, "raman_active": false, "kinetic_energy": "Cu 50%, Ba 29%"}, {"frequency_cm-1": 171, "symmetry": "A2u (∥ c)", "relative_intensity": 0, "raman_active": false, "kinetic_energy": "Cu 57%, O 31%"}, {"frequency_cm-1": 172, "symmetry": "A2g", "relative_intensity": null, "raman_active": false, "kinetic_energy": "Cu 45%, O 40%"}, {"frequency_cm-1": 199, "symmetry": "A2g", "relative_intensity": null, "raman_active": false, "kinetic_energy": "O 60%, Cu 20%, Si 19%"}, {"frequency_cm-1": 209, "symmetry": "A2u (∥ c)", "relative_intensity": 2, "raman_active": false, "kinetic_energy": "O 59%, Si 16%"}, {"frequency_cm-1": 215, "symmetry": "B1u", "relative_intensity": null, "raman_active": false, "kinetic_energy": "O 55%, Si 45%"}, {"frequency_cm-1": 220, "symmetry": "B1g", "relative_intensity": null, "raman_active": true, "kinetic_energy": "O 52%, Si 47%"}, {"frequency_cm-1": 227, "symmetry": "A1u", "relative_intensity": null, "raman_active": false, "kinetic_energy": "O 92%"}, {"frequency_cm-1": 231, "symmetry": "Eu (⊥ c)", "relative_intensity": 1, "raman_active": false, "kinetic_energy": "O 54%, Cu 30%, Si 16%"}, {"frequency_cm-1": 233, "symmetry": "Eg", "relative_intensity": null, "raman_active": true, "kinetic_energy": "O 48%, Cu 35%, Si 17%"}, {"frequency_cm-1": 233, "symmetry": "A1g", "relative_intensity": null, "raman_active": true, "kinetic_energy": "O 95%"}, {"frequency_cm-1": 245, "symmetry": "Eu (⊥ c)", "relative_intensity": 0, "raman_active": false, "kinetic_energy": "O 50%, Cu 38%"}, {"frequency_cm-1": 246, "symmetry": "Eg", "relative_intensity": null, "raman_active": true, "kinetic_energy": "O 53%, Cu 34%"}, {"frequency_cm-1": 282, "symmetry": "B2u", "relative_intensity": null, "raman_active": false, "kinetic_energy": "O 95%"}, {"frequency_cm-1": 285, "symmetry": "Eu (⊥ c)", "relative_intensity": 4, "raman_active": false, "kinetic_energy": "O 81%, Cu 15%"}, {"frequency_cm-1": 287, "symmetry": "Eg", "relative_intensity": null, "raman_active": true, "kinetic_energy": "O 94%"}, {"frequency_cm-1": 289, "symmetry": "Eu (⊥ c)", "relative_intensity": 0, "raman_active": false, "kinetic_energy": "O 84%"}, {"frequency_cm-1": 300, "symmetry": "Eg", "relative_intensity": null, "raman_active": true, "kinetic_energy": "O 76%, Cu 18%"}, {"frequency_cm-1": 303, "symmetry": "B2g", "relative_intensity": null, "raman_active": true, "kinetic_energy": "O 94%"}, {"frequency_cm-1": 315, "symmetry": "Eu (⊥ c)", "relative_intensity": 1, "raman_active": false, "kinetic_energy": "O 87%"}, {"frequency_cm-1": 318, "symmetry": "B1u", "relative_intensity": null, "raman_active": false, "kinetic_energy": "O 97%"}, {"frequency_cm-1": 318, "symmetry": "Eg", "relative_intensity": null, "raman_active": true, "kinetic_energy": "O 89%"}, {"frequency_cm-1": 321, "symmetry": "B1g", "relative_intensity": null, "raman_active": true, "kinetic_energy": "O 97%"}, {"frequency_cm-1": 324, "symmetry": "B2u", "relative_intensity": null, "raman_active": false, "kinetic_energy": "Si 63%, O 37%"}, {"frequency_cm-1": 325, "symmetry": "B2g", "relative_intensity": null, "raman_active": true, "kinetic_energy": "Si 63%, O 37%"}, {"frequency_cm-1": 331, "symmetry": "Eu (⊥ c)", "relative_intensity": 0, "raman_active": false, "kinetic_energy": "O 82%"}, {"frequency_cm-1": 333, "symmetry": "Eg", "relative_intensity": null, "raman_active": true, "kinetic_energy": "O 81%"}, {"frequency_cm-1": 345, "symmetry": "A1g", "relative_intensity": null, "raman_active": true, "kinetic_energy": "O 90%"}, {"frequency_cm-1": 347, "symmetry": "A1u", "relative_intensity": null, "raman_active": false, "kinetic_energy": "O 90%"}, {"frequency_cm-1": 352, "symmetry": "A2u (∥ c)", "relative_intensity": 0, "raman_active": false, "kinetic_energy": "O 52%, Si 48%"}, {"frequency_cm-1": 357, "symmetry": "A2g", "relative_intensity": null, "raman_active": false, "kinetic_energy": "O 53%, Si 46%"}, {"frequency_cm-1": 369, "symmetry": "B1g", "relative_intensity": null, "raman_active": true, "kinetic_energy": "O 80%, Si 20%"}, {"frequency_cm-1": 373, "symmetry": "A1g", "relative_intensity": null, "raman_active": true, "kinetic_energy": "O 67%, Si 32%"}, {"frequency_cm-1": 373, "symmetry": "A1u", "relative_intensity": null, "raman_active": false, "kinetic_energy": "O 64%, Si 33%"}, {"frequency_cm-1": 373, "symmetry": "B1u", "relative_intensity": null, "raman_active": false, "kinetic_energy": "O 73%, Si 27%"}, {"frequency_cm-1": 382, "symmetry": "B1u", "relative_intensity": null, "raman_active": false, "kinetic_energy": "O 64%, Si 36%"}, {"frequency_cm-1": 383, "symmetry": "B1g", "relative_intensity": null, "raman_active": true, "kinetic_energy": "O 70%, Si 30%"}, {"frequency_cm-1": 387, "symmetry": "Eu (⊥ c)", "relative_intensity": 0, "raman_active": false, "kinetic_energy": "O 81%"}, {"frequency_cm-1": 388, "symmetry": "Eg", "relative_intensity": null, "raman_active": true, "kinetic_energy": "O 80%"}, {"frequency_cm-1": 394, "symmetry": "B2g", "relative_intensity": null, "raman_active": true, "kinetic_energy": "O 94%"}, {"frequency_cm-1": 403, "symmetry": "B2u", "relative_intensity": null, "raman_active": false, "kinetic_energy": "O 95%"}, {"frequency_cm-1": 415, "symmetry": "B2g", "relative_intensity": null, "raman_active": true, "kinetic_energy": "O 99%"}, {"frequency_cm-1": 415, "symmetry": "Eu (⊥ c)", "relative_intensity": 7, "raman_active": false, "kinetic_energy": "O 80%, Si 16%"}, {"frequency_cm-1": 416, "symmetry": "Eg", "relative_intensity": null, "raman_active": true, "kinetic_energy": "O 80%, Si 16%"}, {"frequency_cm-1": 418, "symmetry": "A2u (∥ c)", "relative_intensity": 0, "raman_active": false, "kinetic_energy": "O 89%"}, {"frequency_cm-1": 418, "symmetry": "A1u", "relative_intensity": null, "raman_active": false, "kinetic_energy": "O 66%, Si 33%"}, {"frequency_cm-1": 419, "symmetry": "A1g", "relative_intensity": null, "raman_active": true, "kinetic_energy": "O 65%, Si 34%"}, {"frequency_cm-1": 419, "symmetry": "A2g", "relative_intensity": null, "raman_active": false, "kinetic_energy": "O 90%"}, {"frequency_cm-1": 422, "symmetry": "Eu (⊥ c)", "relative_intensity": 31, "raman_active": false, "kinetic_energy": "O 72%, Si 24%"}, {"frequency_cm-1": 425, "symmetry": "Eg", "relative_intensity": null, "raman_active": true, "kinetic_energy": "O 72%, Si 24%"}, {"frequency_cm-1": 427, "symmetry": "B2u", "relative_intensity": null, "raman_active": false, "kinetic_energy": "O 95%"}, {"frequency_cm-1": 441, "symmetry": "B1g", "relative_intensity": null, "raman_active": true, "kinetic_energy": "O 71%, Si 29%"}, {"frequency_cm-1": 446, "symmetry": "B1u", "relative_intensity": null, "raman_active": false, "kinetic_energy": "O 76%, Si 24%"}, {"frequency_cm-1": 456, "symmetry": "A1g", "relative_intensity": null, "raman_active": true, "kinetic_energy": "O 93%"}, {"frequency_cm-1": 459, "symmetry": "A1u", "relative_intensity": null, "raman_active": false, "kinetic_energy": "O 93%"}, {"frequency_cm-1": 460, "symmetry": "Eu (⊥ c)", "relative_intensity": 22, "raman_active": false, "kinetic_energy": "O 65%, Si 29%"}, {"frequency_cm-1": 463, "symmetry": "Eg", "relative_intensity": null, "raman_active": true, "kinetic_energy": "O 65%, Si 29%"}, {"frequency_cm-1": 472, "symmetry": "A2g", "relative_intensity": null, "raman_active": false, "kinetic_energy": "O 90%"}, {"frequency_cm-1": 473, "symmetry": "A2u (∥ c)", "relative_intensity": 0, "raman_active": false, "kinetic_energy": "O 89%"}, {"frequency_cm-1": 511, "symmetry": "Eu (⊥ c)", "relative_intensity": 4, "raman_active": false, "kinetic_energy": "O 61%, Si 28%"}, {"frequency_cm-1": 520, "symmetry": "Eg", "relative_intensity": null, "raman_active": true, "kinetic_energy": "O 61%, Si 27%"}, {"frequency_cm-1": 535, "symmetry": "A2u (∥ c)", "relative_intensity": 28, "raman_active": false, "kinetic_energy": "O 74%, Si 26%"}, {"frequency_cm-1": 550, "symmetry": "A1u", "relative_intensity": null, "raman_active": false, "kinetic_energy": "O 57%, Si 43%"}, {"frequency_cm-1": 553, "symmetry": "A1g", "relative_intensity": null, "raman_active": true, "kinetic_energy": "O 58%, Si 42%"}, {"frequency_cm-1": 565, "symmetry": "A2g", "relative_intensity": null, "raman_active": false, "kinetic_energy": "O 59%, Si 41%"}, {"frequency_cm-1": 577, "symmetry": "A2u (∥ c)", "relative_intensity": 8, "raman_active": false, "kinetic_energy": "Si 61%, O 38%"}, {"frequency_cm-1": 588, "symmetry": "Eu (⊥ c)", "relative_intensity": 0, "raman_active": false, "kinetic_energy": "Si 61%, O 35%"}, {"frequency_cm-1": 590, "symmetry": "Eg", "relative_intensity": null, "raman_active": true, "kinetic_energy": "Si 60%, O 36%"}, {"frequency_cm-1": 609, "symmetry": "A2g", "relative_intensity": null, "raman_active": false, "kinetic_energy": "O 61%, Si 38%"}, {"frequency_cm-1": 652, "symmetry": "Eu (⊥ c)", "relative_intensity": 22, "raman_active": false, "kinetic_energy": "Si 71%, O 28%"}, {"frequency_cm-1": 653, "symmetry": "B2u", "relative_intensity": null, "raman_active": false, "kinetic_energy": "Si 76%, O 24%"}, {"frequency_cm-1": 653, "symmetry": "Eg", "relative_intensity": null, "raman_active": true, "kinetic_energy": "Si 71%, O 28%"}, {"frequency_cm-1": 653, "symmetry": "B2g", "relative_intensity": null, "raman_active": true, "kinetic_energy": "Si 75%, O 25%"}, {"frequency_cm-1": 752, "symmetry": "Eu (⊥ c)", "relative_intensity": 0, "raman_active": false, "kinetic_energy": "Si 88%"}, {"frequency_cm-1": 752, "symmetry": "Eg", "relative_intensity": null, "raman_active": true, "kinetic_energy": "Si 88%"}, {"frequency_cm-1": 752, "symmetry": "B1g", "relative_intensity": null, "raman_active": true, "kinetic_energy": "Si 85%", "motion": "stretches Si–O"}, {"frequency_cm-1": 764, "symmetry": "B1u", "relative_intensity": null, "raman_active": false, "kinetic_energy": "Si 82%, O 18%", "motion": "stretches Si–O"}, {"frequency_cm-1": 764, "symmetry": "B2g", "relative_intensity": null, "raman_active": true, "kinetic_energy": "Si 83%, O 17%", "motion": "stretches Si–O"}, {"frequency_cm-1": 776, "symmetry": "B2u", "relative_intensity": null, "raman_active": false, "kinetic_energy": "Si 80%, O 20%", "motion": "stretches Si–O"}, {"frequency_cm-1": 782, "symmetry": "A1g", "relative_intensity": null, "raman_active": true, "kinetic_energy": "Si 83%, O 17%"}, {"frequency_cm-1": 789, "symmetry": "A1u", "relative_intensity": null, "raman_active": false, "kinetic_energy": "Si 83%, O 16%"}, {"frequency_cm-1": 970, "symmetry": "B1g", "relative_intensity": null, "raman_active": true, "kinetic_energy": "O 71%, Si 29%", "motion": "stretches Si–O"}, {"frequency_cm-1": 971, "symmetry": "B1u", "relative_intensity": null, "raman_active": false, "kinetic_energy": "O 71%, Si 29%", "motion": "stretches Si–O"}, {"frequency_cm-1": 993, "symmetry": "B2u", "relative_intensity": null, "raman_active": false, "kinetic_energy": "O 59%, Si 41%", "motion": "stretches Si–O"}, {"frequency_cm-1": 994, "symmetry": "B2g", "relative_intensity": null, "raman_active": true, "kinetic_energy": "O 59%, Si 41%", "motion": "stretches Si–O"}, {"frequency_cm-1": 1000, "symmetry": "Eu (⊥ c)", "relative_intensity": 100, "raman_active": false, "kinetic_energy": "O 64%, Si 36%", "motion": "stretches Si–O"}, {"frequency_cm-1": 1000, "symmetry": "Eg", "relative_intensity": null, "raman_active": true, "kinetic_energy": "O 64%, Si 35%", "motion": "stretches Si–O"}, {"frequency_cm-1": 1010, "symmetry": "Eu (⊥ c)", "relative_intensity": 6, "raman_active": false, "kinetic_energy": "O 62%, Si 38%", "motion": "stretches Si–O"}, {"frequency_cm-1": 1012, "symmetry": "Eg", "relative_intensity": null, "raman_active": true, "kinetic_energy": "O 61%, Si 39%", "motion": "stretches Si–O"}, {"frequency_cm-1": 1027, "symmetry": "A2u (∥ c)", "relative_intensity": 2, "raman_active": false, "kinetic_energy": "O 78%, Si 22%", "motion": "stretches Si–O"}, {"frequency_cm-1": 1028, "symmetry": "A2g", "relative_intensity": null, "raman_active": false, "kinetic_energy": "O 79%, Si 21%", "motion": "stretches Si–O"}, {"frequency_cm-1": 1029, "symmetry": "A1g", "relative_intensity": null, "raman_active": true, "kinetic_energy": "O 79%, Si 21%", "motion": "stretches Si–O"}, {"frequency_cm-1": 1029, "symmetry": "A1u", "relative_intensity": null, "raman_active": false, "kinetic_energy": "O 79%, Si 21%", "motion": "stretches Si–O"}, {"frequency_cm-1": 1059, "symmetry": "Eg", "relative_intensity": null, "raman_active": true, "kinetic_energy": "O 80%, Si 20%", "motion": "stretches Si–O"}, {"frequency_cm-1": 1059, "symmetry": "Eu (⊥ c)", "relative_intensity": 90, "raman_active": false, "kinetic_energy": "O 80%, Si 20%", "motion": "stretches Si–O"}, {"frequency_cm-1": 1061, "symmetry": "B1g", "relative_intensity": null, "raman_active": true, "kinetic_energy": "O 83%, Si 17%", "motion": "stretches Si–O"}, {"frequency_cm-1": 1061, "symmetry": "B1u", "relative_intensity": null, "raman_active": false, "kinetic_energy": "O 83%, Si 17%", "motion": "stretches Si–O"}, {"frequency_cm-1": 1078, "symmetry": "A2g", "relative_intensity": null, "raman_active": false, "kinetic_energy": "O 67%, Si 33%", "motion": "stretches Si–O"}, {"frequency_cm-1": 1079, "symmetry": "A2u (∥ c)", "relative_intensity": 14, "raman_active": false, "kinetic_energy": "O 65%, Si 35%", "motion": "stretches Si–O"}, {"frequency_cm-1": 1093, "symmetry": "A1g", "relative_intensity": null, "raman_active": true, "kinetic_energy": "O 61%, Si 39%", "motion": "stretches Si–O"}, {"frequency_cm-1": 1101, "symmetry": "A1u", "relative_intensity": null, "raman_active": false, "kinetic_energy": "O 62%, Si 38%", "motion": "stretches Si–O"}, {"frequency_cm-1": 1110, "symmetry": "Eu (⊥ c)", "relative_intensity": 0, "raman_active": false, "kinetic_energy": "O 80%, Si 20%", "motion": "stretches Si–O"}, {"frequency_cm-1": 1112, "symmetry": "Eg", "relative_intensity": null, "raman_active": true, "kinetic_energy": "O 80%, Si 20%", "motion": "stretches Si–O"}, {"frequency_cm-1": 1113, "symmetry": "B2u", "relative_intensity": null, "raman_active": false, "kinetic_energy": "O 85%", "motion": "stretches Si–O"}, {"frequency_cm-1": 1113, "symmetry": "B2g", "relative_intensity": null, "raman_active": true, "kinetic_energy": "O 85%", "motion": "stretches Si–O"}, {"frequency_cm-1": 1154, "symmetry": "B1u", "relative_intensity": null, "raman_active": false, "kinetic_energy": "O 86%", "motion": "stretches Si–O"}, {"frequency_cm-1": 1155, "symmetry": "B1g", "relative_intensity": null, "raman_active": true, "kinetic_energy": "O 86%", "motion": "stretches Si–O"}, {"frequency_cm-1": 1171, "symmetry": "Eu (⊥ c)", "relative_intensity": 9, "raman_active": false, "kinetic_energy": "O 83%, Si 16%", "motion": "stretches Si–O"}, {"frequency_cm-1": 1175, "symmetry": "Eg", "relative_intensity": null, "raman_active": true, "kinetic_energy": "O 83%, Si 17%", "motion": "stretches Si–O"}, {"frequency_cm-1": 1204, "symmetry": "A2u (∥ c)", "relative_intensity": 76, "raman_active": false, "kinetic_energy": "O 79%, Si 21%", "motion": "stretches Si–O"}, {"frequency_cm-1": 1291, "symmetry": "A2g", "relative_intensity": null, "raman_active": false, "kinetic_energy": "O 72%, Si 28%", "motion": "stretches Si–O"}]}, "structure": {"origin_choice": 2, "cell": {"a": 7.452, "c": 16.291}, "sites": [["Ba", "4b", 0.75, 0.25, 0], ["Cu", "4c", 0.25, 0.25, 0.0954], ["Si", "16g", 0.016, 0.0629, 0.3455], ["O", "8f", 0.527, 0.473, 0.25], ["O", "16g", 0.0006, 0.2218, 0.8637], ["O", "16g", 0.0283, 0.1178, 0.0911]], "relaxed_in": "r²SCAN", "starting_structure": "a measured one from the Crystallography Open Database"}, "ground_state": {"method": "r²SCAN", "program": "dft", "energy_above_hull_meV_per_atom": 4, "magnetic_order": "ferromagnetic", "kind_of_order_is_decided_in_this_method": false}, "notes_on_the_results": {"notes": ["The second strongest line, at 1059 cm⁻¹, is 90% as strong as the strongest, so a small error could make them change places.", "The Born charges, as means over directions and each element's atoms, are 2.68 for Ba, 1.75 for Cu, 3.38 for Si and −1.79 for O. A line's dipole needn't follow from the mean Born charges, since their principal values run from 0.57 to 2.34 for Cu and from −3.21 to −1.05 for O.", "The lowest vibration at Γ, at 29 cm⁻¹, is too near zero to tell whether the crystal would distort.", "The remaining notes are on the crystal's structure and ground state.", "The magnetic order is undecided, since the lowest states are too close to rank with confidence.", "Without a U, the gap in r²SCAN of a compound with moments on an open d shell can be several times too narrow."]}, "run_times": {"this_property": ["r²SCAN finite-difference Γ-point phonons with their ground state (64 atoms, 16 k-points, spin-polarised): 14 min on 16 vCPUs (Intel Xeon).", "r²SCAN single point with Berry-phase polarisation, 28 runs (64 atoms, 32 k-points, spin-polarised): 19 s to 3.7 min each on 16 vCPUs, summing to 51 min.", "HSE06 single point (64 atoms, 8 k-points, spin-polarised): 58 s on 16 vCPUs (AMD EPYC).", "HSE06 DFPT permittivity and Born charges with their ground state (64 atoms, 8 k-points, further k-points of its own for the field's response, spin-polarised): 24 min on 32 vCPUs (Intel Xeon).", "Together these used 30 vCPU-hours."]}}